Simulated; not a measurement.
{"formula": "Sn2O3", "space_group": "R-3", "property": "doping limits", "method": {"name": "r²SCAN+rVV10 supercells of the charged native defects, at one k-point, corrected for their size, and set against HSE06's band edges", "program": "VASP 6.6.1, with our DFT code for the band edges and the permittivity, and pydefect 0.10.1 for the correction", "known_error": "Where two crystals' limits differed by 0.75 eV or more, the one with the lower value had reached the higher measured carrier density in 26 of 26 p-type pairs, mostly against three oxides, and 36 of 47 n-type ones, and in wide gaps the limits can be too hopeful by 0.7 eV or more."}, "notes": ["A limit is the Fermi level at which the first of these native defects costs nothing, and says nothing of whether a dopant dissolves or is shallow.", "The remaining notes are on the crystal's structure and ground state.", "The gap in r²SCAN+rVV10 is typically 20 to 30% too narrow, by our tests."], "caution": "The crystal's structure or ground state is in some doubt; see the notes after the results.", "structure": {"cell": {"a": 5.314, "c": 20.602}, "sites": [["Sn", "6c", 0, 0, 0.1072], ["Sn", "6c", 0, 0, 0.3331], ["O", "18f", 0.0009, 0.3472, 0.0541]], "relaxed_in": "r²SCAN+rVV10", "starting_structure": "a calculated one from the Open Quantum Materials Database"}, "values": {"host_band_gap_eV": 3.21, "p_type_limit_above_valence_band_eV": 0.37, "n_type_limit_below_conduction_band_eV": null, "growth_for_these_limits": "the only one that competing phases leave"}, "ground_state": {"method": "r²SCAN+rVV10", "program": "our DFT code", "energy_above_hull_meV_per_atom": 85, "magnetic_order": "none"}, "notes_on_the_results": {"notes": ["The limits are from vacancies of Sn and O; interstitial Sn and O; the antisites Sn on O and O on Sn. Net charges are in brackets, with any spin. The elements' usual charges are no guide here, so each is taken with its electrons paired at growing charges of both signs, up to one that is too great for it, and beyond 4 only as far as its ions' full charges lead. Unpaired electrons are tried where one of those states has a level for them. A listed state needn't be the defect's stable one anywhere in the gap, and at a high charge may include carriers that the host traps beside it. A defect that rebuilds its bonds in a way that wasn't calculated may cost less, which would make a limit too hopeful. The supercell has 60 atoms, and its images lie 10.6 Å apart. There, at one mean-value k-point, away from Γ, VASP relaxed 118 defect structures with PBEsol, and then, with r²SCAN+rVV10, each defect's best at each charge that it held. A relaxation stops, often at its first step in the second functional, once it is predicted to gain under 4 meV more in the first or 8 meV in the second, and that gain is counted. One that runs out of steps may have up to 50 meV left. The size correction (after Kumagai and Oba) uses a static permittivity of 7.6 to 10.1 by axis.", "Aligned by the mean electrostatic potential, HSE06's valence-band top lies 0.26 eV below r²SCAN+rVV10's, and its conduction-band bottom 0.31 eV above r²SCAN+rVV10's, whose gap is 2.64 eV with the supercell's settings. These values leave out spin–orbit coupling, which hardly changes the ground state's gap. The chemical potentials are bounded by the crystal's competing phases, calculated in our DFT code with r²SCAN+rVV10 at 0 K, and by O₂ at 1000 K and 1 bar, with free energies from CODATA and the NIST-JANAF tables. Any lower form of its own formula is ignored. These energies put the crystal 85 meV per atom above its competing phases of other formulas, so it is taken as level with them, which narrows the chemical potentials' range or fixes them. No growth is in equilibrium with so unstable a crystal. Its own atoms' chemical potentials are on average 0.09 eV higher than those that are used, and one element's may be many times that, which could shift a limit either way.", "p-type limit: 0.37 eV, counted from the valence-band top into the gap. With the Fermi level there, interstitial Sn (2+) costs nothing. This is with chemical potentials, counted from the elements at 0 K, of 0.00 eV for Sn and −2.93 eV for O, in equilibrium with elemental Sn and solid SnO₂ from the Materials Project.", "In that growth, with the Fermi level at the valence-band top, the formation energies, in the order in which the donors would pin it, are −0.75 eV for interstitial Sn (2+), 0.67 eV for interstitial Sn (3+, spin 1/2), 1.51 eV for interstitial Sn (4+), 0.75 eV for the O vacancy (2+), 1.21 eV for Sn on O (3+, spin 1/2), 0.88 eV for Sn on O (2+), 1.78 eV for Sn on O (4+), 0.54 eV for interstitial Sn (+, spin 1/2), 1.89 eV for interstitial O (2+), 1.09 eV for the O vacancy (+, spin 1/2), 1.55 eV for Sn on O (+, spin 1/2), 1.88 eV for interstitial O (+, spin 1/2), 11.36 eV for the Sn vacancy (4+), 13.95 eV for O on Sn (4+), 8.92 eV for the Sn vacancy (2+, spin 1), 13.06 eV for O on Sn (2+), 8.79 eV for the Sn vacancy (+, spin 1/2) and 12.51 eV for O on Sn (+, spin 1/2). Where a defect costs more at a greater charge, by these energies it never takes that charge with the Fermi level in the gap. Interstitial Sn (2+) has 3 O at 2.28 Å.", "n-type limit: not settled, since the whole cell rearranged around one form of interstitial Sn (2−), which might pin first. The structures that did settle put it at 0.50 eV or more, counted from the conduction-band bottom into the gap. With the Fermi level at that value, the Sn vacancy (2−) costs nothing. This is in the same growth.", "In that growth, with the Fermi level at the conduction-band bottom, the formation energies, in the order in which the acceptors would pin it, are −0.99 eV for the Sn vacancy (2−), −1.12 eV for the Sn vacancy (4−), −1.01 eV for O on Sn (4−), −0.50 eV for interstitial O (2−), −0.54 eV for interstitial O (3−, spin 1/2), −0.95 eV for O on Sn (6−), −0.50 eV for O on Sn (5−, spin 1/2), −0.18 eV for the O vacancy (2−), −0.22 eV for interstitial O (4−), −0.08 eV for the O vacancy (3−, spin 1/2), 0.07 eV for Sn on O (2−), 0.32 eV for interstitial Sn (4−), 0.45 eV for Sn on O (4−), 0.81 eV for interstitial Sn (5−, spin 1/2), 0.33 eV for interstitial Sn (2−), 0.55 eV for the Sn vacancy (3−, spin 1/2), 0.69 eV for Sn on O (3−, spin 1/2), 0.71 eV for interstitial Sn (3−, spin 1/2), 0.99 eV for the O vacancy (4−), 0.84 eV for O on Sn (3−, spin 1/2), 0.65 eV for the O vacancy (−, spin 1/2), 0.89 eV for interstitial O (−, spin 1/2), 1.06 eV for interstitial Sn (−, spin 1/2), 1.25 eV for Sn on O (−, spin 1/2), 3.41 eV for O on Sn (2−) and 5.50 eV for O on Sn (−, spin 1/2). Where a defect costs more at a greater charge, by these energies it never takes that charge with the Fermi level in the gap. Around the Sn vacancy (2−), its 3 nearest O (at first 2.14 Å away) move about 0.2 Å outwards.", "HSE06 often falls short in a gap this wide. DD-RSH-CAM, a hybrid whose exact exchange follows the crystal's screening in r²SCAN, puts the band edges 3.9 eV apart, by our DFT code and without spin–orbit coupling. In oxides that is often 0.5 eV or more too wide. With its edges in place of HSE06's, the same defects would give a p-type limit of 0.76 eV. In our tests on four oxides and nitrides, published n-type limits lay within about 0.2 eV of DD-RSH-CAM's, and three p-type ones between the two hybrids'.", "The Sn vacancy (3+), the O vacancy (4+), the O vacancy (3+), interstitial O (4+), interstitial O (3+), Sn on O (6+), Sn on O (5+) and O on Sn (3+) are left out, since each doesn't hold that charge here, and takes electrons from the valence band or from distant atoms. Whether a defect holds a charge was tested only in PBEsol or r²SCAN, so a state that is left out might be held with the Fermi level between r²SCAN's band edge and HSE06's. A hole or an electron in a wide orbital that is made of a band's own states is taken to move with that band's edge from r²SCAN to HSE06. The formation energies above include that change, which is 0.26 eV for the Sn vacancy (2+, spin 1), 1.05 eV for the Sn vacancy (4+), 0.52 eV for the Sn vacancy (+, spin 1/2), 0.52 eV for O on Sn (2+), 1.05 eV for O on Sn (4+), 0.52 eV for O on Sn (+, spin 1/2), 0.63 eV for the O vacancy (4−), 0.31 eV for interstitial Sn (3−, spin 1/2) and 0.31 eV for Sn on O (3−, spin 1/2).", "The remaining notes are on the crystal's structure and ground state.", "Only estimates put some other structures of this formula higher, so one may still be lower. They rest partly on a stored DFT result in our DFT code's r²SCAN, shifted by a fit to the scale of our DFT code's r²SCAN+rVV10, and partly on a structure that a learned potential relaxed, and DFT didn't."]}, "run_times": {"this_property": ["Our DFT code, r²SCAN single point, 2 runs (10 atoms): 5 s (81 k-points) and 8 s (245 k-points) on 4 vCPUs (Intel Xeon).", "Our DFT code, r²SCAN single point with band energies, 4 runs (10 atoms): from 4 s (128 k-points, bands at 4 k-points) to 9 s (81 k-points, bands at 69 k-points) on 4 vCPUs, summing to 27 s.", "Our DFT code, HSE06 single point with band energies (10 atoms, 81 k-points, bands at 3 k-points): 69 s on 16 vCPUs (AMD EPYC).", "Our DFT code, r²SCAN DFPT Γ-point phonons, permittivity and Born charges with their ground state (10 atoms, 81 k-points, further k-points of its own for the field's response): 35 s on 4 vCPUs (Intel Xeon 6975P-C).", "pydefect, finite-size charge corrections, 166 runs: 1 to 3 s each on 4 vCPUs, summing to 6.5 min.", "Our DFT code, r²SCAN DFPT permittivity and Born charges with their ground state (10 atoms, 81 k-points, further k-points of its own for the field's response): 30 s on 4 vCPUs (Intel Xeon Platinum 8259CL).", "Our DFT code, RPA@r²SCAN dielectric matrix at one q-point with its ground state (10 atoms, 4 k-points, 701 empty bands, 150 eV screening cutoff): 7 s on 16 vCPUs (AMD EPYC).", "Our DFT code, DD-RSH-CAM single point (10 atoms, 81 k-points): 45 s on 16 vCPUs (AMD EPYC).", "Our DFT code, DD-RSH-CAM's screened stand-in single point with band energies (10 atoms, 81 k-points, bands at 3 k-points): 69 s on 16 vCPUs (AMD EPYC).", "Its runs, timed or not, include those on the perfect crystal, and any on an element, but not those behind its hull of competing phases."]}}